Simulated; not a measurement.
{"material": "amorphous SiO₂/largely crystalline HfO₂ with an oxide layer of 50% Ac and 50% Zr", "family": "dipole layers between amorphous silica and largely crystalline hafnia", "design": {"dopant": "Zr", "codopant": "Ac", "share": 50}, "added_cations_1e14_per_cm2": {"Ac": 3.63, "Zr": 3.63}, "method": "Learned potentials made this structure. NEP89 quenched the two films, and PET-MAD relaxed them, and then, with every mass set to 25 u, melted the middle of the stack at 5000 K, held it at 3200 K for 4.5 ps, cooled it to 1400 K in 9 ps and then to 100 K, and relaxed it. r²SCAN at 500 eV (PAW, Γ point, dipole correction) then relaxed it for up to 12 steps, towards 0.12 eV/Å. Atoms tagged 0 stayed where the potentials put them, and those tagged 2 moved as one body. The undoped stacks' and crystalline oxides' values were calculated beforehand in the DFT code, with the same PAW files. A threshold shift is the vacuum step of a blank, which is the same stack with a layer of HfO₂, less this stack's.", "check_against_measurements": "This method missed its check: for six elements, differences between mean shifts were 0.32 V off, where 0.25 was allowed and predicting no change gives 0.44. That supports a large change's direction, and not its size. The other quantities are unchecked. No measured shift was compared for Ac. No measured shift was compared for Zr.", "limits": "There is no silicon channel, gate metal or fixed charge, and the layer was put at the interface by hand. The potentials have no explicit long-range electrostatics. PET-MAD's energies favour large dipoles more than r²SCAN's do, so it probably exaggerates differences between layers. The slab's free faces can set its gap. The melt's height is fixed by an assumed volume for each oxide, which the added thickness mostly repeats.", "note": "This is one small glass. Its step scatters from glass to glass by 0.6 to 1.2 V, depending on the layer, so only the mean of many is a prediction. A state's shares are as the DFT code divides it among the atoms, and another division would give other shares.", "zero_of_the_shifts": "The blank only adds HfO₂ to HfO₂, which should shift nothing, yet its vacuum step lies 0.26 ± 0.05 V from that of the stack with no layer, for an unknown cause. So the zero of these shifts is unsure by about that much, and those from the blank were mostly more negative than the measured ones.", "threshold_shift_of_all_cells_V": {"mean": -0.488, "standard_error": 0.071, "cells": 126, "mean_from_the_stack_with_no_layer": -0.225}, "r2SCAN": {"vacuum_step_hafnia_less_silica_eV": -1.677, "slab_gap_eV": 3.997, "highest_filled_state_shares": {"Si": 0.03, "O": 0.96, "Hf": 0.0, "Ac": 0.02, "Zr": 0.0}, "lowest_empty_state_shares": {"Si": 0.01, "O": 0.42, "Hf": 0.2, "Ac": 0.02, "Zr": 0.35}, "threshold_shift_V": 0.304, "largest_force_left_eV_per_angstrom": 0.948, "dopants": {"Ac": {"effective_coordination_number": 5.32, "oxygen_bond_angstrom": 2.535, "share_of_its_oxygens_on_Si": 0.4, "share_of_its_oxygens_on_Hf": 0.4}, "Zr": {"effective_coordination_number": 4.94, "oxygen_bond_angstrom": 2.056, "share_of_its_oxygens_on_Si": 0.24, "share_of_its_oxygens_on_Hf": 0.53}}, "Si_O_Si_bridges": 45, "oxygens_on_one_Si": 7, "O_O_bonds": 0}, "structure_from_the_learned_potentials": {"cell_angstrom": [10.5, 10.5, 30.0], "elements": "Si Si Si O Si O Si O O O O Si Si Si Si O O Si O Si Si O O Si O Si O O Si O O Si O Si O Si Si O Si Si Si O O O O O O O O Si O O O O Si O O O O O O O O O O O O O O O O O O Hf Hf O O O O O O O O O Hf O O O O O O O O Hf O O O Hf O Hf O O Hf O Hf Hf Hf O O O Hf O O Hf Hf O O Hf O O Hf Hf O O O Hf Hf O O Hf Hf O Hf O O O O Hf Hf O O Hf O O Ac Zr O Zr O O O Zr Zr O O Ac O O Ac O Ac O O O O O", "tags": "1011110001110111010111011010011010000100011100000101010010010000010101112111121121112221222121112212112211222222221122221121211112112121121212211111111111111111111111", "positions_angstrom": [[2.725, 6.679, 11.653], [4.583, 10.281, 6.394], [5.557, 6.05, 11.362], [4.97, 9.939, 11.94], [1.387, 2.841, 14.743], [8.245, 3.918, 10.394], [7.96, 3.932, 8.78], [3.571, 0.845, 5.637], [2.392, 4.998, 7.899], [1.898, 3.24, 13.276], [5.783, 6.806, 9.962], [8.173, 7.323, 11.966], [2.43, 1.911, 6.154], [3.86, 0.523, 11.683], [4.41, 3.169, 10.667], [2.654, 0.475, 12.772], [4.439, 0.126, 7.997], [1.623, 3.874, 11.82], [9.932, 1.533, 7.653], [9.082, 3.582, 11.785], [1.481, 10.454, 13.742], [4.267, 6.619, 12.249], [4.771, 2.489, 9.175], [0.312, 8.402, 12.148], [5.28, 4.469, 11.062], [3.667, 1.329, 8.799], [3.021, 6.618, 10.06], [2.744, 3.464, 5.725], [8.448, 7.494, 6.951], [8.638, 6.771, 10.492], [4.718, 1.988, 11.766], [3.612, 7.319, 6.682], [1.782, 5.459, 12.091], [7.721, 10.218, 6.213], [0.664, 5.128, 6.033], [2.115, 6.365, 8.73], [6.062, 6.389, 8.42], [1.925, 9.337, 14.805], [2.249, 4.91, 6.274], [8.604, 1.15, 8.506], [9.87, 1.815, 6.049], [3.156, 0.664, 10.196], [10.492, 8.544, 10.571], [9.688, 7.35, 12.77], [9.361, 3.34, 5.712], [0.924, 1.578, 5.584], [7.606, 2.42, 8.322], [9.434, 7.773, 8.229], [8.337, 8.736, 5.911], [9.919, 7.321, 9.656], [4.711, 6.505, 7.56], [2.812, 3.489, 10.767], [7.852, 10.403, 7.826], [0.557, 1.798, 17.326], [9.651, 4.77, 6.455], [9.295, 4.494, 8.028], [0.624, 6.281, 9.378], [6.132, 10.405, 5.868], [3.072, 6.178, 5.625], [9.043, 4.792, 12.892], [4.128, 8.732, 6.095], [7.008, 7.414, 7.645], [8.808, 6.131, 6.121], [6.715, 4.896, 8.41], [2.352, 7.602, 7.691], [1.071, 1.228, 14.681], [8.712, 0.802, 5.47], [1.888, 7.94, 12.249], [2.51, 1.845, 7.781], [8.826, 0.788, 10.02], [6.833, 6.375, 12.333], [0.168, 3.468, 11.298], [8.713, 1.673, 24.457], [3.73, 7.049, 20.349], [8.622, 10.267, 20.313], [10.0, 6.853, 18.846], [3.732, 8.565, 16.433], [8.682, 3.424, 22.502], [1.791, 3.58, 19.863], [4.865, 7.002, 18.729], [1.028, 8.659, 24.53], [4.838, 8.665, 20.919], [9.87, 3.491, 18.798], [0.945, 8.686, 17.393], [4.837, 5.161, 22.987], [8.716, 8.665, 24.466], [8.68, 10.412, 22.51], [7.885, 7.013, 14.946], [5.957, 3.414, 22.69], [3.467, 1.665, 24.469], [8.685, 6.923, 22.501], [5.247, 1.428, 16.646], [0.712, 6.917, 22.701], [3.755, 3.423, 20.225], [7.588, 6.937, 18.219], [9.854, 5.133, 20.837], [3.468, 8.656, 24.457], [7.426, 6.914, 24.083], [4.697, 1.764, 20.873], [10.092, 5.169, 22.988], [7.426, 3.116, 18.124], [8.467, 4.75, 16.442], [7.421, 3.419, 24.083], [3.433, 6.894, 22.509], [8.506, 6.788, 20.283], [3.936, 10.437, 20.359], [10.093, 8.664, 23.0], [3.427, 10.418, 22.512], [3.428, 3.405, 22.503], [3.466, 5.152, 24.463], [10.093, 1.666, 22.995], [1.026, 1.667, 24.525], [1.023, 5.167, 24.521], [7.424, 10.416, 24.091], [6.204, 8.492, 18.562], [10.442, 10.371, 19.299], [0.705, 3.416, 22.704], [2.177, 10.412, 24.1], [6.277, 8.662, 24.514], [0.706, 10.414, 22.717], [8.422, 3.287, 20.316], [6.888, 5.084, 17.773], [6.272, 5.165, 24.512], [0.11, 6.953, 15.379], [8.713, 5.173, 24.454], [0.704, 5.205, 19.169], [6.74, 1.184, 17.847], [8.285, 1.219, 16.468], [7.482, 1.48, 20.04], [2.176, 6.908, 24.094], [0.786, 8.462, 19.36], [1.797, 6.605, 20.053], [4.836, 1.666, 22.993], [9.889, 8.517, 20.881], [6.274, 1.672, 24.516], [9.912, 1.788, 20.861], [7.885, 9.968, 18.394], [4.844, 8.66, 22.99], [0.763, 1.773, 19.272], [5.952, 10.415, 22.706], [5.191, 10.32, 18.775], [2.177, 3.412, 24.092], [5.958, 6.911, 22.692], [4.444, 5.179, 20.859], [5.396, 7.433, 14.918], [9.352, 2.824, 16.802], [7.407, 8.513, 20.34], [2.001, 7.594, 15.997], [3.246, 6.141, 15.256], [7.386, 5.03, 19.936], [2.675, 1.141, 19.238], [9.287, 5.65, 14.684], [3.524, 4.665, 16.677], [8.495, 2.284, 12.497], [0.213, 9.835, 12.916], [8.901, 8.755, 16.346], [6.494, 8.781, 16.58], [4.363, 3.874, 18.387], [3.213, 0.4, 16.772], [2.63, 8.967, 19.832], [7.244, 0.533, 11.634], [1.898, 5.569, 17.5], [0.03, 3.633, 15.208], [7.7, 8.817, 12.184], [2.647, 3.06, 15.767], [5.513, 5.352, 16.37]]}, "structure_after_r2SCAN": {"cell_angstrom": [10.5, 10.5, 30.0], "elements": "Si Si Si O Si O Si O O O O Si Si Si Si O O Si O Si Si O O Si O Si O O Si O O Si O Si O Si Si O Si Si Si O O O O O O O O Si O O O O Si O O O O O O O O O O O O O O O O O O Hf Hf O O O O O O O O O Hf O O O O O O O O Hf O O O Hf O Hf O O Hf O Hf Hf Hf O O O Hf O O Hf Hf O O Hf O O Hf Hf O O O Hf Hf O O Hf Hf O Hf O O O O Hf Hf O O Hf O O Ac Zr O Zr O O O Zr Zr O O Ac O O Ac O Ac O O O O O", "tags": "1011110001110111010111011010011010000100011100000101010010010000010101112111121121112221222121112212112211222222221122221121211112112121121212211111111111111111111111", "positions_angstrom": [[2.899, 6.694, 11.573], [4.583, 10.281, 6.394], [5.69, 6.034, 11.322], [5.465, 10.174, 11.676], [1.896, 2.691, 14.579], [8.286, 3.998, 10.379], [7.96, 3.932, 8.78], [3.571, 0.845, 5.637], [2.392, 4.998, 7.899], [2.183, 3.144, 13.076], [5.88, 6.846, 9.955], [8.509, 6.976, 12.23], [2.43, 1.911, 6.154], [4.167, 0.553, 11.602], [4.432, 3.211, 10.624], [3.13, 0.153, 12.785], [4.439, 0.126, 7.997], [1.757, 3.953, 11.749], [9.932, 1.533, 7.653], [9.152, 3.774, 11.74], [1.82, 10.292, 13.595], [4.419, 6.668, 12.18], [4.771, 2.489, 9.175], [0.565, 8.499, 11.95], [5.332, 4.492, 10.979], [3.667, 1.329, 8.799], [3.122, 6.518, 9.99], [2.744, 3.464, 5.725], [8.448, 7.494, 6.951], [8.746, 6.87, 10.594], [4.681, 2.119, 11.808], [3.612, 7.319, 6.682], [1.967, 5.513, 12.154], [7.721, 10.218, 6.213], [0.664, 5.128, 6.033], [2.115, 6.365, 8.73], [6.062, 6.389, 8.42], [1.91, 9.088, 14.612], [2.249, 4.91, 6.274], [8.604, 1.15, 8.506], [9.87, 1.815, 6.049], [3.26, 0.637, 10.224], [10.578, 8.688, 10.426], [10.137, 7.414, 12.699], [9.361, 3.34, 5.712], [0.924, 1.578, 5.584], [7.606, 2.42, 8.322], [9.434, 7.773, 8.229], [8.337, 8.736, 5.911], [9.951, 7.39, 9.665], [4.711, 6.505, 7.56], [2.841, 3.595, 10.601], [7.852, 10.403, 7.826], [1.136, 1.487, 17.093], [9.651, 4.77, 6.455], [9.295, 4.494, 8.028], [0.654, 6.326, 9.427], [6.132, 10.405, 5.868], [3.072, 6.178, 5.625], [9.132, 5.173, 12.695], [4.128, 8.732, 6.095], [7.008, 7.414, 7.645], [8.808, 6.131, 6.121], [6.715, 4.896, 8.41], [2.352, 7.602, 7.691], [1.562, 1.092, 14.541], [8.712, 0.802, 5.47], [2.142, 8.06, 11.969], [2.51, 1.845, 7.781], [8.825, 0.827, 10.041], [6.933, 6.187, 12.334], [0.248, 3.656, 11.325], [9.401, 1.378, 24.203], [4.337, 6.786, 20.094], [9.303, 9.921, 20.057], [10.597, 6.538, 18.583], [4.172, 8.493, 15.79], [9.37, 3.128, 22.248], [2.517, 3.297, 19.531], [5.33, 6.837, 18.394], [1.716, 8.364, 24.276], [5.516, 8.368, 20.651], [10.502, 3.181, 18.563], [1.646, 8.396, 17.186], [5.525, 4.866, 22.732], [9.404, 8.37, 24.212], [9.368, 10.117, 22.256], [8.463, 6.736, 14.912], [6.645, 3.119, 22.436], [4.155, 1.37, 24.215], [9.373, 6.628, 22.247], [5.886, 1.149, 16.342], [1.4, 6.622, 22.447], [4.462, 3.166, 19.954], [8.046, 6.478, 18.117], [10.532, 4.841, 20.593], [4.156, 8.361, 24.203], [8.114, 6.619, 23.829], [5.338, 1.481, 20.614], [10.78, 4.874, 22.734], [8.027, 2.674, 17.9], [8.924, 4.376, 16.301], [8.109, 3.123, 23.829], [4.121, 6.599, 22.255], [9.133, 6.422, 20.026], [4.592, 10.146, 20.088], [10.781, 8.369, 22.746], [4.115, 10.123, 22.258], [4.116, 3.11, 22.249], [4.154, 4.857, 24.209], [10.781, 1.371, 22.741], [1.714, 1.372, 24.271], [1.711, 4.872, 24.267], [8.112, 10.121, 23.837], [6.865, 8.153, 18.344], [11.131, 10.069, 19.084], [1.393, 3.121, 22.45], [2.865, 10.117, 23.846], [6.965, 8.367, 24.26], [1.394, 10.119, 22.463], [9.096, 2.919, 20.103], [7.304, 4.633, 17.634], [6.96, 4.87, 24.258], [0.639, 6.62, 15.278], [9.401, 4.878, 24.199], [1.332, 4.904, 18.901], [7.337, 0.762, 17.527], [8.89, 0.858, 16.128], [8.177, 1.113, 19.86], [2.864, 6.613, 23.839], [1.429, 8.137, 19.126], [2.418, 6.298, 19.802], [5.524, 1.371, 22.738], [10.555, 8.197, 20.646], [6.962, 1.376, 24.262], [10.639, 1.515, 20.632], [8.603, 9.614, 18.137], [5.532, 8.365, 22.736], [1.433, 1.476, 19.019], [6.64, 10.12, 22.452], [5.865, 10.018, 18.542], [2.865, 3.117, 23.837], [6.646, 6.616, 22.438], [5.11, 4.921, 20.607], [6.021, 7.263, 14.629], [9.887, 2.5, 16.608], [8.088, 8.197, 20.109], [2.535, 7.364, 15.7], [3.815, 5.905, 15.042], [8.021, 4.618, 19.792], [3.334, 0.815, 18.929], [9.78, 5.36, 14.691], [4.172, 4.48, 16.416], [8.642, 2.562, 12.618], [0.523, 9.957, 12.692], [9.577, 8.682, 15.943], [7.085, 8.61, 16.41], [5.246, 3.694, 18.169], [3.744, 0.252, 16.413], [3.223, 8.679, 19.756], [7.769, 0.324, 11.986], [2.55, 5.301, 17.294], [0.553, 3.453, 15.107], [7.886, 8.418, 12.83], [3.223, 2.88, 15.511], [6.121, 5.098, 16.112]]}, "run_times": ["melt and quench of 2 cells with the learned potential PET-MAD, 64 runs (166 atoms): 3,029 to 5,940 s each on 4 vCPUs (AMD EPYC, Intel Xeon).", "r²SCAN relaxation, 128 runs (166 atoms): 300 to 3,095 s each on 16 vCPUs (AMD EPYC, Intel Xeon).", "HSE06 single point, 4 runs (166 atoms): 790 to 1,558 s each on 16 vCPUs (AMD EPYC, Intel Xeon)."]}